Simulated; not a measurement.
{"formula": "V7Sb3O24", "space_group": "P1", "property": "magnetic ground state among collinear orders", "method": {"name": "r²SCAN+U (U = 1 eV on V)", "program": "dft", "known_error": "On oxides and halides with a U in our tests, it told rightly whether a magnet has a net moment or is an antiferromagnet in 158 of 184, missed measured ordered moments by 0.3 μB on average, and gave an order to 10 of 11 that really have none. Its competing phases and elements may have used one too. Put on one zero, their energies agreed within 0.13 meV per atom in nine of ten, but about one magnetic run in fifty ended in another state."}, "notes": ["The moments are spins alone, and a site's is that within a sphere whose radius is about 0.4 of its atom's shortest bond.", "A label such as V7 counts that element's sites, in the structure's order.", "The values with spin–orbit coupling rest on a further run, with no atom moved and the spins started along c. All the others leave it out.", "In our tests on oxides, the gap in r²SCAN with a U missed measured ones by 0.5 eV on average, and was about as often too wide as too narrow.", "With a U, an order of the d orbitals can distort a crystal far more than it really does."], "caution": "Some of these results are doubtful; see the notes after them.", "values": {"magnetic_order": "ferromagnetic", "kind_of_order_is_decided_in_this_method": false, "net_moment_μB_per_formula_unit": 2.0, "magnetisation_T": 0.044, "site_moments_μB": {"V7": 1.38, "V4": 0.04, "V6": 0.04, "V2": 0.05, "V5": 0.05, "V3": 0.04, "V1": 0.04, "O3": -0.03}, "with_spin_orbit": {"sizes_of_spin_moments_μB": {"V": {"from": 0.04, "to": 1.38}}, "net_spin_moment_μB_per_formula_unit": 2.0}, "without_it_on_the_same_k_points": {"sizes_of_spin_moments_μB": {"V": {"from": 0.04, "to": 1.38}}, "net_spin_moment_μB_per_formula_unit": 2.0}, "list_of_orders": [{"order": "spins opposed in half of the V7–V7 pairs at 8.90 Å and none at 9.32 Å", "energy_meV_per_magnetic_atom": -0.3}, {"order": "spins opposed in half of the V7–V7 pairs at 8.90 Å and all at 9.32 Å", "energy_meV_per_magnetic_atom": -0.3}, {"order": "spins opposed in all of the V7–V7 pairs at 8.90 Å and all at 9.32 Å", "energy_meV_per_magnetic_atom": -0.2}, {"order": "spins opposed in all of the V7–V7 pairs at 8.90 Å and none at 9.32 Å", "energy_meV_per_magnetic_atom": -0.1}, {"order": "parallel spins", "energy_meV_per_magnetic_atom": 0}]}, "structure": {"cell": {"a": 8.894, "b": 8.896, "c": 9.32, "alpha": 61.58, "beta": 90, "gamma": 60.03}, "sites": [["V", "1a", 0, 0, 0], ["V", "1a", 0.0648, 0.4327, 0.4952], ["V", "1a", 0.2759, 0.4327, 0.0006], ["V", "1a", 0.5012, 0.7108, 0.4987], ["V", "1a", 0.5666, 0.7093, 0.0001], ["V", "1a", 0.7797, 0.9967, 0.4966], ["V", "1a", 0.8892, 0.4972, 0.823], ["Sb", "1a", 0.1735, 0.9327, 0.6699], ["Sb", "1a", 0.3852, 0.5041, 0.3125], ["Sb", "1a", 0.6765, 0.9245, 0.1826], ["O", "1a", 0.0234, 0.4229, 0.6701], ["O", "1a", 0.0377, 0.0123, 0.8153], ["O", "1a", 0.1171, 0.3966, 0.9686], ["O", "1a", 0.1344, 0.202, 0.5176], ["O", "1a", 0.2035, 0.8094, 0.1673], ["O", "1a", 0.2305, 0.6518, 0.8162], ["O", "1a", 0.2317, 0.4831, 0.4609], ["O", "1a", 0.2566, 0.4726, 0.1667], ["O", "1a", 0.2922, 0.8471, 0.521], ["O", "1a", 0.3975, 0.8481, 0.8112], ["O", "1a", 0.4908, 0.2252, 0.0446], ["O", "1a", 0.5147, 0.537, 0.4542], ["O", "1a", 0.5254, 0.8918, 0.3347], ["O", "1a", 0.5397, 0.5273, 0.1625], ["O", "1a", 0.5545, 0.8831, 0.0446], ["O", "1a", 0.5628, 0.201, 0.4546], ["O", "1a", 0.6659, 0.5812, 0.6777], ["O", "1a", 0.763, 0.5806, 0.9742], ["O", "1a", 0.7952, 0.9648, 0.3269], ["O", "1a", 0.8259, 0.7811, 0.6721], ["O", "1a", 0.8317, 0.9541, 0.0368], ["O", "1a", 0.8646, 0.6237, 0.3246], ["O", "1a", 0.9338, 0.2245, 0.9723], ["O", "1a", 0.9401, 0.0419, 0.5242]], "relaxed_in": "r²SCAN+U (U = 1 eV on V)", "starting_structure": "a guess, made by putting other elements into another crystal's structure, and relaxing or resizing it with learned potentials"}, "ground_state": {"method": "r²SCAN+U", "program": "dft", "energy_above_hull_meV_per_atom": 0}, "notes_on_the_results": {"notes": ["By their coarse meshes of k-points, the list's energies can be several meV off.", "The crystal's structure is within 0.1 Å of space group R3.", "The crystal's relaxation began in space group R3 with 34 atoms in the primitive cell, and didn't keep that symmetry.", "The magnetic order is undecided, since the lowest states are too close to rank with confidence. One of them has opposed spins and no net moment, and the values are for another. The spins lie 8.9 Å or more apart and hardly couple, so they would be paramagnetic at all but the lowest temperatures.", "No state is clearly lower than this one, of those found from nine collinear starts. The list's distances and energies, per magnetic atom, are from rougher runs with fewer k-points, on the structure relaxed from parallel spins. With the full k-points, and relaxed only where that promised a gain, the best other state lies 0.3 meV per magnetic atom lower. That is so slight that parallel spins are shown by convention. The gap depends on the order: in r²SCAN+U and on the same k-points, another state, with opposed spins and no net moment, has a gap that is 0.06 eV wider. The list leaves out further states, from 0.0 up. The atoms that count as magnetic here are 1/7 of the V.", "The electrons with a U may settle in several states, and this is the lowest that a search found in this cell. The orbitals with a U have less symmetry than the starting structure, and the atoms were free to follow. A run that starts from free atoms' orbitals, with high parallel spins, ends instead in a metal. That lies 9 meV per atom above the lowest state that a search of the orbitals finds, with both on a starting guess that a learned potential had relaxed and DFT hadn't."]}}